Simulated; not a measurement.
{"formula": "BaCo4Sn6", "space_group": "I-42m", "property": "orbital make-up of the electronic states", "method": {"name": "r²SCAN, with Löwdin's projections of the states", "program": "our DFT code", "known_error": "In our tests on 61 crystals, our DFT code and VASP agreed within 0.05 eV on a centre and 1 point on a share nine times in ten, but another choice of orbitals often changes a share by 10 to 60% of itself, and typically moves a centre by 0.1 eV, or by 0.3 for an early metal's d and 0.7 for a metal's p."}, "notes": ["Our DFT code projects the states on free atoms' orbitals, made orthogonal by Löwdin's method, and our own script averages over energy, so counts and shares are approximate.", "A shell's centre is the mean energy of the middle 80% of its filled states, over all its element's atoms, and its marks are the means around their 10% and 90% points. Its count includes its share of the bonds, so a formally empty shell has one too.", "Energies are from the Fermi level, and states are counted down to −12 eV, or −17 for Ba 5p, Sn 5s and Sn 5p. A shell may have gaps between its marks, so its centre is a mean and needn't be a level. Weight in a distant band can pull a mark far out, and the centre too.", "Densities of states are of both spins, and are converged to about 5%, except beside narrow peaks and in dips. Those at the Fermi level are averaged over about 0.1 eV, so beside a steep edge they take in its tail.", "The rest of the states lies in shells that aren't named, such as most elements' outer s, or in no orbital, as between the atoms. Most metals' empty p shells aren't projected on, so their neighbours' counts and shares take in part of that weight.", "The empty d shell of Ba is projected on for the shares, and not for the counts.", "The d shell of Ba is wide enough to take in part of the neighbours' states, so its weight at the Fermi level can be too high.", "These states are calculated without spin–orbit coupling, which would split Ba 5p and Sn 5p.", "The remaining notes are on the crystal's structure and ground state.", "r²SCAN puts the magnetic metals Cr, Fe and Co too low in energy beside many of their compounds, so one that has been made can seem unstable, most of all where that element is among its competing phases. r²SCAN puts grey tin, the reference for Sn, about 0.1 eV per atom too far below white tin, the metal (against the real difference in Mehl et al., arXiv:2010.07168). So a metal's formation energy can be about 0.1 eV too high for each Sn atom, as our fit to measured intermetallics also finds, with a wide scatter. That changes its energy above the hull only where elemental Sn is a competing phase.", "r²SCAN can give a metal moments that are too large, or that the real one lacks, and can choose the wrong order."], "values": {"filled_shells": {"Ba 5p": {"electrons_per_atom": 5.9, "centre_eV": -13.55, "lower_mark_eV": -13.7, "upper_mark_eV": -11.1}, "Co 3d": {"electrons_per_atom": 8.0, "centre_eV": -1.74, "lower_mark_eV": -3.3, "upper_mark_eV": -0.7}, "Sn 5s": {"electrons_per_atom": 1.5, "centre_eV": -7.64, "lower_mark_eV": -10.1, "upper_mark_eV": -3.5}, "Sn 5p": {"electrons_per_atom": 2.8, "centre_eV": -3.37, "lower_mark_eV": -7.9, "upper_mark_eV": -1.1}}, "states_at_the_fermi_level_per_eV_per_atom": 0.29, "mean_states_per_eV_per_atom_in_ranges_from_the_fermi_level": {"−1.5 to 0 eV": 1.09, "−0.3 to 0 eV": 0.23, "0 to 0.3 eV": 0.46, "0 to 1.5 eV": 0.57}, "shares_at_the_fermi_level_percent": {"Co 3d": 48, "Sn 5p": 35, "Ba 5d": 7, "Sn 5s": 6, "the rest": 3}, "states_at_the_fermi_level_per_eV_per_atom_of_its_element": {"Ba 5d": 0.22, "Co 3d": 0.39, "Sn 5s": 0.032, "Sn 5p": 0.19}}, "structure": {"cell": {"a": 6.846, "c": 9.353}, "sites": [["Ba", "2a", 0, 0, 0], ["Co", "8i", 0.1554, 0.1554, 0.4149], ["Sn", "4c", 0, 0.5, 0], ["Sn", "8i", 0.1885, 0.1885, 0.6986]], "relaxed_in": "r²SCAN", "starting_structure": "a calculated one from the Open Quantum Materials Database"}, "ground_state": {"method": "r²SCAN", "program": "our DFT code", "energy_above_hull_meV_per_atom": 142, "magnetic_order": "ferromagnetic"}, "notes_on_the_results": {"notes": ["Within 1.5 eV of the Fermi level the density of states, per eV and atom and averaged over about 0.1 eV, is highest (1.97) at −1.45 eV. It stays above half of that from −2.58 to −0.68 eV, which reaches beyond those 1.5 eV. Within 1.5 eV of the Fermi level it is lowest (0.22) at −0.20 eV."]}, "run_times": {"this_property": ["Our DFT code, r²SCAN single point with density of states, 2 runs (11 atoms, 8×8×8 k-mesh, 14×14×14 k-mesh for the density of states, spin-polarised): 2.2 to 2.7 min each on 16 vCPUs (AMD EPYC).", "Of these, the runs added for the analysis of the shells (methods run: r²SCAN) used 36 vCPU-minutes.", "Of these, the runs added for the analysis of the Fermi level (methods run: r²SCAN) used 43 vCPU-minutes.", "A calculation may also rest on runs that weren't added for it."]}}